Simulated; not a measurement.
{"formula": "K2Fe(HPO4)(H2PO4)F2", "space_group": "P2_1", "property": "effective masses", "method": {"name": "r²SCAN+U without spin–orbit coupling or phonons, as the bare bands' conductivity masses, averaged over each edge's carriers at 300 K", "program": "The DFT code and BoltzTraP2 26.3.1"}, "notes": ["A carrier's mass is the harmonic mean over directions.", "The distance to the next band is the least at one k-point, among the states within 0.1 eV of the edge.", "A density-of-states mass is that of one band with both spins which would hold as many carriers.", "The moments are held in their order, which a real crystal may have lost at 300 K. Another order, even of nearly the same energy, can halve or double a heavy mass.", "Values are capped at 50 mₑ. A heavier mass is only rough, and the interpolation's noise can make it far too light.", "These masses can depend strongly on the U, and with the same U two codes differed by a quarter in one of our tests. Real carriers in such a crystal may hop as small polarons, which are left out.", "Coordinates of k are in the reciprocal axes of the conventional cell.", "The remaining notes are on the crystal's structure and ground state.", "In our tests on oxides, the gap in r²SCAN with a U missed measured ones by 0.5 eV on average, and was about as often too wide as too narrow.", "r²SCAN+U can choose the wrong magnetic order, or give one to a crystal that really has none."], "caution": "Some of these results are doubtful; see the notes after them.", "values": {"electron_mass_mₑ": 33, "electron_masses_by_direction_mₑ": {"along a": 12, "along b": "over 50", "normal to the ab plane": "over 50"}, "electron_density_of_states_mass_mₑ": 19, "effective_density_of_conduction_states_at_300_K_per_cm3": 2.1e+21, "conduction_bottom_at": "Γ", "distance_to_the_next_conduction_band_of_its_spin_eV": 0.0, "distance_to_the_conduction_bottom_of_the_other_spin_eV": 3.01, "hole_mass_mₑ": 6.0, "hole_masses_by_direction_mₑ": {"along b": 3.5, "at 8° from a": 5.3, "at 8° from the normal to the ab plane": 29}, "hole_density_of_states_mass_mₑ": 3.3, "effective_density_of_valence_states_at_300_K_per_cm3": 1.5e+20, "valence_top_at": "zone-boundary point k = (0.5, 0, 0)", "distance_to_the_next_valence_band_of_its_spin_eV": 0.01, "distance_to_the_valence_top_of_the_other_spin_eV": 0.13}, "structure": {"cell": {"a": 4.796, "b": 8.317, "c": 10.842, "beta": 92.8}, "sites": [["K", "2a", 0.0038, 0, 0.0834], ["K", "2a", 0.0088, 0.2958, 0.5806], ["Fe", "2a", -0.0019, 0.8949, 0.7498], ["H", "2a", 0.4553, 0.7424, 0.9765], ["H", "2a", 0.4573, 0.553, 0.4776], ["H", "2a", 0.4858, 0.8844, 0.2472], ["P", "2a", 0.4879, 0.637, 0.1631], ["P", "2a", 0.4821, 0.6536, 0.6658], ["O", "2a", 0.2584, 0.2045, 0.2578], ["O", "2a", 0.2537, 0.0902, 0.7599], ["O", "2a", 0.2684, 0.5086, 0.1401], ["O", "2a", 0.2669, 0.786, 0.6424], ["O", "2a", 0.3448, 0.7854, 0.2213], ["O", "2a", 0.346, 0.5054, 0.7214], ["O", "2a", 0.4021, 0.1036, 0.4647], ["O", "2a", 0.401, 0.1937, 0.9658], ["F", "2a", 0.1816, 0.4892, 0.3982], ["F", "2a", 0.1806, 0.8067, 0.9007]], "relaxed_in": "r²SCAN+U (U = 2.5 eV on Fe)", "starting_structure": "a calculated one from the Materials Project"}, "ground_state": {"method": "r²SCAN+U", "program": "dft", "energy_above_hull_meV_per_atom": 0, "magnetic_order": "ferromagnetic", "kind_of_order_is_decided_in_this_method": false}, "notes_on_the_results": {"notes": ["Electrons, whose edge lies at Γ: 12.4 mₑ along a, 160 along b and 270 normal to the ab plane, with a harmonic mean of 33.1. Their density-of-states mass, that of one band with both spins which would hold as many carriers as all their valleys do, is 19.1 mₑ. Two bands of one spin meet at the edge, to within 5 meV. The other spin's edge lies about 3.01 eV higher.", "The remaining notes are on the crystal's structure and ground state.", "The magnetic order is undecided, since the lowest states are too close to rank with confidence.", "The gap depends on the order: in r²SCAN+U and on the same k-points, another state, with opposed spins and no net moment, has a gap that is 0.10 eV wider."], "on_the_method": {"known_error": "We have no test on magnets or on bands as narrow as its electrons' and holes', whose masses depend strongly on the functional and the U, and whose real carriers often hop as small polarons."}}, "run_times": {"this_property": ["r²SCAN+U single point with band energies, 5 runs (36 atoms, 96 k-points, spin-polarised): from 35 s (bands at 1 k-point) to 6.2 min (bands at 320 k-points) on 16 vCPUs (Intel Xeon), summing to 15 min.", "BoltzTraP2, band interpolation and Boltzmann transport (36 atoms, 15 bands, 226 irreducible k-points): 4 s on 4 vCPUs (Intel Xeon).", "Together these used 4.1 vCPU-hours."]}}